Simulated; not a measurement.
{"formula": "BaLa7Mn8O24", "space_group": "Pm-3m", "property": "relaxed structure and formation energy", "method": {"name": "r²SCAN+U (U = 1.7 eV on Mn)", "program": "dft", "known_error": "On oxides and halides with a U in our tests, it missed measured formation enthalpies by 0.03 eV per atom and volumes by 1% on average. Its competing phases and elements may have used any of our builds. Put on one zero, their energies agreed within 0.13 meV per atom in nine of ten, but about one magnetic run in fifty ended in another state."}, "notes": ["A learned potential took the relaxation's first steps, and DFT finished it. No distortion of lower symmetry was looked for, except any that an order of spins or orbitals brings, so the crystal may be unstable against one.", "The hull is built from a list of measured and predicted phases of these elements, in the same method. Most of those were relaxed by a learned potential and then loosely by DFT, which in a few left the potential's cell as it was.", "The energies of the metals with a U, and of O₂, F₂ and Cl₂, each have a shift that is fitted to measured formation enthalpies.", "The states at the Fermi level are averaged over about 0.1 eV.", "A label such as La1 counts that element's sites, in the structure's order.", "The formation energy is relative to bcc Ba, double hcp La, Mn's fitted energy and O₂'s fitted energy.", "Our list of phases has no other structure of this formula, so none was compared.", "r²SCAN+U can choose the wrong magnetic order, or give one to a crystal that really has none."], "caution": "Some of these results are doubtful; see the notes after them.", "structure": {"cell": {"a": 7.814}, "sites": [["Ba", "1a", 0, 0, 0], ["La", "1b", 0.5, 0.5, 0.5], ["La", "3c", 0, 0.5, 0.5], ["La", "3d", 0.5, 0, 0], ["Mn", "8g", 0.2509, 0.2509, 0.2509], ["O", "12i", 0, 0.2584, 0.2584], ["O", "12j", 0.5, 0.2521, 0.2521]], "relaxed_in": "r²SCAN+U (U = 1.7 eV on Mn)", "before_relaxation": {"source": "a calculated one from the Open Quantum Materials Database", "space_group": "Pm-3m", "cell": {"a": 7.815}, "sites": [["Ba", "1a", 0, 0, 0], ["La", "1b", 0.5, 0.5, 0.5], ["La", "3c", 0, 0.5, 0.5], ["La", "3d", 0.5, 0, 0], ["Mn", "8g", 0.2511, 0.2511, 0.2511], ["O", "12i", 0, 0.2589, 0.2589], ["O", "12j", 0.5, 0.2523, 0.2523]]}}, "values": {"formation_energy_eV_per_atom": -2.934, "energy_above_hull_meV_per_atom": 21, "band_gap_eV": 0.0, "states_at_fermi_level_per_eV_per_atom": 0.07, "unenhanced_sommerfeld_coefficient_mJ_per_K2_per_mol_of_atoms": 0.18, "density_g_per_cm3": 6.73, "volume_Å3_per_atom": 11.93, "magnetic_order": "ferromagnetic", "kind_of_order_is_decided_in_this_method": false, "net_moment_μB_per_formula_unit": 31.0, "dimensions_of_bonding": 3, "is_polar": false, "nearest_neighbours_Å": {"Mn–O": 1.95, "La–O": 2.67, "Ba–O": 2.85}, "neighbours": {"Ba": "12 O at 2.85 Å [BaO₁₂ cuboctahedron]", "La1 and La2": "12 O at 2.67 to 2.76 Å [LaO₁₂ cuboctahedron]", "La3": "12 O (8 at 2.76 and 4 at 2.79 Å) [LaO₁₂ cuboctahedron]", "Mn": "6 O (3 at 1.95 and 3 at 1.96 Å) [MnO₆ octahedron]", "O1": "2 Mn at 1.96 Å (175° apart), 3 La (1 at 2.67 and 2 at 2.76 Å) and 1 Ba at 2.85 Å", "O2": "2 Mn at 1.95 Å (179° apart) and 4 La (1 at 2.74, 2 at 2.76 and 1 at 2.79 Å)"}, "shortest_distances_of_other_pairs_Å": {"La–Mn": 3.37, "Ba–Mn": 3.4, "Mn–Mn": 3.89, "Ba–La": 3.91, "La–La": 3.91}, "lowest_mixture_of_other_formulas": [{"formula": "LaMnO3", "space_group": "Pnma", "share_of_atoms": 0.5, "formation_energy_eV_per_atom": -3.01, "structure_is_from": "the Materials Project"}, {"formula": "BaLa3Mn4O12", "space_group": "R-3c", "share_of_atoms": 0.5, "formation_energy_eV_per_atom": -2.9, "structure_is_from": "the Materials Project"}], "energy_above_that_mixture_meV_per_atom": 21, "lower_form_from_the_search_of_magnetic_orders": {"space_group": "P4/mmm", "cell": {"a": 7.849, "c": 7.788}, "sites": [["Ba", "1a", 0, 0, 0], ["La", "1b", 0, 0, 0.5], ["La", "1c", 0.5, 0.5, 0], ["La", "1d", 0.5, 0.5, 0.5], ["La", "2e", 0, 0.5, 0.5], ["La", "2f", 0, 0.5, 0], ["Mn", "8r", 0.2508, 0.2508, 0.2514], ["O", "4j", 0.2757, 0.2757, 0], ["O", "4k", 0.226, 0.226, 0.5], ["O", "8s", 0.2642, 0, 0.2354], ["O", "8t", 0.253, 0.5, 0.2769]]}}, "notes_on_the_results": {"notes": ["Through its 12 O, Ba shares faces with 6 La and 8 Mn, and corners with 12 La. Through its 12 O, La1 shares faces with 6 La and 8 Mn, and corners with 12 La. Through its 12 O, La2 shares faces with 6 La and 8 Mn, and corners with 4 Ba and 8 La. Through its 12 O, La3 shares faces with 2 Ba, 4 La and 8 Mn, and corners with 12 La. Through its 6 O, Mn shares faces with 1 Ba and 7 La, and corners with 6 Mn (Mn–O–Mn 175 to 179°).", "The search of magnetic orders also led to another form, with space group P4/mmm and 11.99 Å³ per atom, which is 5 meV per atom lower, and which the energy above the hull doesn't count. That form is ferromagnetic, with moments of up to 3.38 μB within atomic spheres.", "Neighbours in that form: Ba has 12 O (8 at 2.77 and 4 at 3.06 Å) [BaO₁₂ cuboctahedron]. La1 and La2 have 12 O (4 at 2.49 to 2.51 and 8 at 2.90 to 2.92 Å) [LaO₁₂ cuboctahedron]. La3 has 12 O (8 at 2.60 and 4 at 3.04 Å) [LaO₁₂ cuboctahedron]. La4 has 12 O (4 at 2.64, 4 at 2.77 and 4 at 2.79 Å) [LaO₁₂ cuboctahedron]. La5 has 12 O (4 at 2.60, 4 at 2.79 and 4 at 2.93 Å) [LaO₁₂ cuboctahedron]. Mn has 6 O (1 at 1.96, 2 at 1.97 and 3 at 1.98 Å) [MnO₆ octahedron, angles 88 to 96°]. O1 has 2 Mn at 1.98 Å (164° apart), 3 La (1 at 2.49 and 2 at 2.79 Å) and 1 Ba at 3.06 Å. O2 and O4 have 2 Mn at 1.96 to 1.97 Å (164 to 168° apart) and 4 La at 2.51 to 3.04 Å. O3 has 2 Mn at 1.98 Å (171° apart), 3 La (1 at 2.60, 1 at 2.77 and 1 at 2.92 Å) and 1 Ba at 2.77 Å. The shortest La–Mn distance is 3.38 Å, Ba–Mn 3.40 Å, Mn–Mn 3.87 Å, Ba–La 3.89 Å and La–La 3.89 Å.", "The other values and the later notes are of the crystal, and not of that form.", "The Mn ions lie on a symmetry axis and, by a rough count from the net moment, may have their d level partly filled, and no run started from a Jahn–Teller distortion that alternates from ion to ion. So r²SCAN+U could have missed a gap that needs such a distortion, or an order of the orbitals or charges.", "Occupations of the d shells' natural orbitals, out of 1 for each spin, with U = 1.7 eV on Mn: Mn, majority 0.99 × 3, 0.72 × 2 and minority 0.20 × 2, 0.08 × 3.", "The electrons with a U may settle in several states, and this is the lowest that a search found in this cell.", "The crystal comes out as a metal with its U, which suits insulators: a U favours moments, and an order of charges or orbitals that would open a gap can be missed."]}, "run_times": {"relaxation_and_ground_state": ["The learned potential PET-OMat, first guess at the structure, which DFT may not use (40 atoms): 9 s on 4 vCPUs (AMD EPYC).", "r²SCAN+U single point, 12 runs (40 atoms, 3×3×3 k-mesh, spin-polarised): from 22 s to 3.0 min (light settings) on 4 vCPUs (Intel Xeon), summing to 24 min.", "r²SCAN+U single point, 31 runs (spin-polarised): from 17 s (40 atoms, 4×4×4 k-mesh, light settings) to 2.7 min (40 atoms, 200 k-points) on 16 vCPUs, summing to 30 min.", "r²SCAN+U search for the lowest filling of the orbitals, 2 runs (40 atoms, 2×2×2 k-mesh, spin-polarised, light settings): 78 s to 16 min each on 4 vCPUs (Intel Xeon).", "r²SCAN+U search for the lowest filling of the orbitals (80 atoms, 4 k-points, spin-polarised, light settings): 17 min on 16 vCPUs (Intel Xeon).", "r²SCAN+U relaxation, 7 runs (spin-polarised): from 45 s (40 atoms, 5×5×5 k-mesh, 4 steps) to 4.2 min (40 atoms, 5×5×5 k-mesh, 7 steps) on 16 vCPUs, summing to 18 min.", "r²SCAN+U single point with band energies, 2 runs (40 atoms, 256 k-points, spin-polarised): 40 s (bands at 2 k-points) and 57 s (bands at 36 k-points) on 16 vCPUs (Intel Xeon).", "Together these used 21 vCPU-hours."]}}